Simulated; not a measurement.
{"formula": "K2SnS3", "space_group": "P-1", "property": "orbital make-up of the electronic states", "method": {"name": "r²SCAN+rVV10, with Löwdin's projections of the states", "program": "our DFT code", "known_error": "In our tests on 61 crystals, our DFT code and VASP agreed within 0.05 eV on a centre and 1 point on a share nine times in ten, but another choice of orbitals often changes a share by 10 to 60% of itself, and typically moves a centre by 0.1 eV, or by 0.3 for an early metal's d and 0.7 for a metal's p."}, "notes": ["Our DFT code projects the states on free atoms' orbitals, made orthogonal by Löwdin's method, and our own script averages over energy, so counts and shares are approximate.", "A shell's centre is the mean energy of the middle 80% of its filled states, over all its element's atoms, and its marks are the means around their 10% and 90% points. Its count includes its share of the bonds, so a formally empty shell has one too.", "Energies are from the valence-band top, and states are counted down to −17 eV. A shell may have gaps between its marks, so its centre is a mean and needn't be a level. Weight in a distant band can pull a mark far out, and the centre too.", "The shares of the highest filled and the lowest empty state are means over any states that are degenerate with them. Those within 0.3 eV can differ, since a flatter band nearby can outweigh that state.", "The rest of the states lies in shells that aren't named, such as most elements' outer s, or in no orbital, as between the atoms. At the lowest empty state it is so large that the named shells are a poor description. Most metals' empty p shells aren't projected on, so their neighbours' counts and shares take in part of that weight.", "These states are calculated without spin–orbit coupling, which would split Sn 5p.", "The remaining notes are on the crystal's structure and ground state.", "The gap in r²SCAN+rVV10 is typically 20 to 30% too narrow, by our tests."], "structure": {"cell": {"a": 6.647, "b": 7.378, "c": 8.154, "alpha": 75.6, "beta": 73.99, "gamma": 67.44}, "sites": [["K", "2i", 0.0909, 0.2087, 0.1239], ["K", "2i", 0.3611, 0.5329, 0.3073], ["Sn", "2i", 0.3501, 0.0658, 0.6941], ["S", "2i", 0.1471, 0.3993, 0.7179], ["S", "2i", 0.2751, 0.9433, 0.4671], ["S", "2i", 0.3667, 0.8156, 0.9368]], "relaxed_in": "r²SCAN+rVV10", "starting_structure": "a calculated one from the Materials Project"}, "values": {"filled_shells": {"K 3p": {"electrons_per_atom": 6.0, "centre_eV": -12.56, "lower_mark_eV": -12.7, "upper_mark_eV": -12.3}, "Sn 5s": {"electrons_per_atom": 1.1, "centre_eV": -7.73, "lower_mark_eV": -13.1, "upper_mark_eV": -5.3}, "Sn 5p": {"electrons_per_atom": 2.0, "centre_eV": null, "lower_mark_eV": null, "upper_mark_eV": -1.8}, "S 3p": {"electrons_per_atom": 4.9, "centre_eV": -1.23, "lower_mark_eV": -3.8, "upper_mark_eV": -0.2}}, "shares_within_0.3_eV_of_the_valence_band_top_percent": {"S 3p": 97, "the rest": 2}, "shares_within_0.3_eV_of_the_conduction_band_bottom_percent": {"S 3p": 39, "Sn 5s": 25, "Sn 5p": 1, "the rest": 35}, "shares_of_the_highest_filled_state_percent": {"S 3p": 97, "Sn 5p": 1, "the rest": 2}, "shares_of_the_lowest_empty_state_percent": {"S 3p": 31, "Sn 5s": 19, "the rest": 50}}, "ground_state": {"method": "r²SCAN+rVV10", "program": "our DFT code", "energy_above_hull_meV_per_atom": 0, "magnetic_order": "none"}, "notes_on_the_results": {"notes": ["Part of Sn 5p lies far down, among the s bands, which pull its lower mark down to −11.8 eV, and can pull its centre too, which comes out at −5.04 eV, so neither is given as a value.", "The highest energy at which K 3p holds most of the states is −12.31 eV, and the next band begins 0.45 eV above that."]}, "run_times": {"this_property": ["Our DFT code, r²SCAN+rVV10 single point with density of states (12 atoms, 4×4×4 k-mesh, 567-point k-mesh for the density of states): 35 s on 16 vCPUs (AMD EPYC)."]}}